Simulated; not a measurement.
{"formula": "AgBiCoF6", "space_group": "P-31c", "property": "band gap", "method": {"name": "HSE06, without phonons or spin–orbit coupling, but for the values that name the coupling", "program": "dft", "known_error": "In our tests on 44 magnetic insulators of 3d metals, HSE06 missed the measured gap, mostly an edge of absorption, by 0.7 eV on average, and was usually too wide."}, "notes": ["HSE06's band edges were sought on its k-mesh, at points where the ground state's bands lie at or near their edges, and where its own levels pointed to a narrower gap. So a place that symmetry doesn't fix is usually taken from those bands, and is only rough.", "Excitations within a partly filled d shell can absorb light far below this gap.", "That is with the moments along c, and is only an estimate, since a magnet's band edges may be other states in the two methods.", "Coordinates of k are in the reciprocal axes of the conventional cell.", "The remaining notes are on the crystal's structure and ground state.", "r²SCAN+U can choose the wrong magnetic order, or give one to a crystal that really has none."], "caution": "The crystal's structure or ground state is in some doubt; see the notes after the results.", "structure": {"cell": {"a": 5.863, "c": 9.275}, "sites": [["Ag", "2b", 0, 0, 0], ["Bi", "2c", "1/3", "2/3", 0.25], ["Co", "2d", "2/3", "1/3", 0.25], ["F", "12i", 0.029, 0.376, 0.6341]], "relaxed_in": "r²SCAN+U (U = 2.3 eV on Co)", "starting_structure": "a calculated one from the Alexandria database"}, "values": {"band_gap_eV": 4.07, "gap_type": "indirect", "valence_top_at": "near k = (0.65, −0.32, 0.31)", "conduction_bottom_at": "Γ", "least_direct_gap_eV": 4.31, "least_direct_gap_at": "near k = (0, 0, 0.07)", "band_gap_with_spin_orbit_eV": 3.62, "sizes_of_the_largest_moments_within_atomic_spheres_μB": {"Co": 2.66}}, "ground_state": {"method": "r²SCAN+U", "program": "dft", "energy_above_hull_meV_per_atom": 97, "band_gap_eV": 3.04, "band_gap_with_spin_orbit_eV": 2.59, "magnetic_order": "antiferromagnetic", "kind_of_order_is_decided_in_this_method": false}, "notes_on_the_results": {"notes": ["The gap with spin–orbit coupling is HSE06's, less the 0.45 eV that the coupling takes from the gap in r²SCAN+U on this structure.", "The remaining notes are on the crystal's structure and ground state.", "The magnetic order is undecided, since the lowest states are too close to rank with confidence."]}, "run_times": {"this_property": ["HSE06 single point with band energies (18 atoms, 32 k-points, bands at 3 k-points, spin-polarised): 85 s on 16 vCPUs (AMD EPYC)."]}}